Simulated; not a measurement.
{"formula": "YPdCu", "space_group": "P-6m2", "property": "relaxed structure and formation energy", "method": {"name": "r²SCAN", "program": "dft", "known_error": "On alloys and other crystals with few anions or none in our tests, it missed measured formation enthalpies by 0.05 eV per atom and volumes by 1.5% on average. Its competing phases and elements may have used any of our builds. Put on one zero, their energies agreed within 0.13 meV per atom in nine of ten, but about one magnetic run in fifty ended in another state."}, "notes": ["A learned potential took the relaxation's first steps, and DFT finished it. No distortion of lower symmetry was looked for, except any that an order of spins or orbitals brings, so the crystal may be unstable against one.", "The hull is built from a list of measured and predicted phases of these elements, in the same method. Most of those were relaxed by a learned potential and then loosely by DFT, which in a few left the potential's cell as it was.", "In our tests the cohesive energies of 22 transition metals missed by 0.4 eV per atom on average, and a compound carries its elements' errors in proportion.", "The states at the Fermi level are averaged over about 0.1 eV.", "The formation energy is relative to hcp Y (ferromagnetic in r²SCAN, unlike the real metal; the moments lower that metal by about 40 meV per Y atom), fcc Pd (ferromagnetic in r²SCAN, unlike the real metal; the moments lower that metal by about 10 meV per Pd atom) and fcc Cu.", "Our list of phases has no other structure of this formula, so none was compared."], "structure": {"cell": {"a": 4.314, "c": 3.571}, "sites": [["Y", "1a", 0, 0, 0], ["Pd", "1d", "1/3", "2/3", 0.5], ["Cu", "1f", "2/3", "1/3", 0.5]], "relaxed_in": "r²SCAN", "before_relaxation": {"source": "a calculated one from the Alexandria database", "space_group": "P-6m2", "cell": {"a": 4.361, "c": 3.572}, "sites": [["Y", "1a", 0, 0, 0], ["Pd", "1d", "1/3", "2/3", 0.5], ["Cu", "1f", "2/3", "1/3", 0.5]]}}, "values": {"formation_energy_eV_per_atom": -0.566, "energy_above_hull_meV_per_atom": 70, "cohesive_energy_eV_per_atom": 4.6, "band_gap_eV": 0.0, "states_at_fermi_level_per_eV_per_atom": 0.56, "unenhanced_sommerfeld_coefficient_mJ_per_K2_per_mol_of_atoms": 1.31, "density_g_per_cm3": 7.47, "volume_Å3_per_atom": 19.18, "magnetic_order": "none", "dimensions_of_bonding": 3, "is_polar": false, "nearest_neighbours_Å": {"Pd–Cu": 2.49, "Y–Pd": 3.06}, "neighbours": {"Y": "6 Pd at 3.06 Å, 6 Cu at 3.06 Å and 2 Y at 3.57 Å", "Pd": "3 Cu at 2.49 Å and 6 Y at 3.06 Å", "Cu": "3 Pd at 2.49 Å and 6 Y at 3.06 Å"}, "shortest_distances_of_other_pairs_Å": {"Pd–Pd": 3.57, "Cu–Cu": 3.57}, "lowest_mixture_of_other_formulas": [{"formula": "Y3Pd4", "space_group": "R-3", "share_of_atoms": 0.467, "formation_energy_eV_per_atom": -0.933, "structure_is_from": "the Materials Project"}, {"formula": "YCu5", "space_group": "P6/mmm", "share_of_atoms": 0.4, "formation_energy_eV_per_atom": -0.194, "structure_is_from": "the Materials Project"}, {"formula": "YPd", "space_group": "Cmcm", "share_of_atoms": 0.133, "formation_energy_eV_per_atom": -0.921, "structure_is_from": "the Materials Project"}], "energy_above_that_mixture_meV_per_atom": 70}, "notes_on_the_results": {"notes": ["No lower state came from starting with parallel or opposed spins."]}, "run_times": {"relaxation_and_ground_state": ["The learned potential PET-MAD, first guess at the structure, which DFT may not use (3 atoms): 10 s on 4 vCPUs (AMD EPYC).", "r²SCAN single point, 9 runs: from 5 s (3 atoms, 640 k-points, light settings) to 39 s (6 atoms, 320 k-points, spin-polarised, light settings) on 4 vCPUs (Intel Xeon), summing to 2.1 min.", "r²SCAN relaxation (3 atoms, 891 k-points, 5 steps): 9 s on 4 vCPUs (Intel Xeon).", "r²SCAN relaxation (3 atoms, 4,864 k-points, 6 steps): 20 s on 16 vCPUs (Intel Xeon).", "r²SCAN single point with band energies (3 atoms, 891 k-points, bands at 282 k-points): 14 s on 4 vCPUs (Intel Xeon).", "Together these used 16 vCPU-minutes."]}}